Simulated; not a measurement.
{"formula": "Bi4V2O11", "space_group": "P-1", "property": "point defect", "of": {"defect": "N on O's site", "site": ["O", "1a", 0, 0, 0]}, "method": {"name": "HSE06 supercell at one k-point, with the atoms held where r²SCAN left them after a search in PBEsol, and corrected for its size", "program": "VASP 6.6.1, with our DFT code for the band gap and the permittivities, and pydefect 0.10.1 for the correction"}, "notes": ["Only the nearest neighbours are listed, so longer bonds may be left out.", "In such a compound of Bi and V, HSE06's gap may be too wide as well as too narrow, and the levels' depths err with it."], "caution": "Some of these results are doubtful; see the notes after them.", "values": {"host_band_gap_eV": 3.3, "stable_charges": null, "transition_levels": [{"charges": "+2/-1", "above_valence_band_eV": null, "below_conduction_band_eV": null}]}, "structure": {"cell": {"a": 5.675, "b": 5.665, "c": 8.167, "alpha": 72.41, "beta": 86.84, "gamma": 85.68}, "sites": [["Bi", "2i", 0.2508, 0.4685, 0.6642], ["Bi", "2i", 0.2617, 0.085, 0.346], ["V", "2i", 0.2283, 0.7528, 0.0264], ["O", "1a", 0, 0, 0], ["O", "2i", 0.0168, 0.7629, 0.4939], ["O", "2i", 0.1142, 0.4876, 0.1516], ["O", "2i", 0.3386, 0.7291, 0.8324], ["O", "2i", 0.4376, 0.8053, 0.1438], ["O", "2i", 0.4877, 0.2574, 0.4879]], "relaxed_in": "r²SCAN", "starting_structure": "a calculated one from the Alexandria database"}, "ground_state": {"method": "r²SCAN", "program": "our DFT code", "energy_above_hull_meV_per_atom": 11, "magnetic_order": "none"}, "notes_on_the_results": {"notes": ["Charges from +3 to −1 were calculated, in a supercell of 68 atoms whose images lie 10.1 Å apart. There, at one mean-value k-point, away from Γ, VASP relaxed 17 defect structures with PBEsol, and then, with r²SCAN, the best at each charge that the defect held. A relaxation stops, often at its first step in the second functional, once it is predicted to gain under 4 meV more in the first or 8 meV in the second, and that gain is counted. One that runs out of steps may have up to 50 meV left. The size correction (after Kumagai and Oba) uses a static permittivity of 26 to 53 by axis. Of three sites it is on the one that is lowest at a charge of −1, by 0.38 and 0.46 eV in PBEsol. Its other charges were started only there, and on another site its levels may differ. Of the six sites that O has, only three were calculated.", "VASP then ran HSE06 on six of the defect's structures and on the perfect cell, with the atoms held. Those are the states that were stable in r²SCAN or might become so, and the hybrid hasn't tested any other charge. The valence-band top is the perfect cell's highest level, moved by r²SCAN's step from its k-point to the true top, and the gap of 3.3 eV is HSE06's by our DFT code. These values leave out spin–orbit coupling, which narrows the ground state's gap by 0.08 eV.", "The study in r²SCAN has these doubts. The closed shell at a charge of +1 came out unstable beside a stable open one, from whose structure it wasn't started. So a lower form or spin of it may have been missed, and its energy and levels aren't settled. That charge may be the lowest in mid-gap, so the energy there isn't settled. The hybrid ran only on its structures, so a level beside a charge of +1 isn't settled here either.", "As the Fermi level rises through the gap, the defect's charge seems to go from +2 to −1. (+2/−1) isn't settled, and came out 1.46 eV above the valence-band top and 1.84 eV below the conduction-band bottom. It takes more than one electron at once (negative U), and there the charge +1 lies 0.09 eV higher and 0 lies 0.80 eV higher.", "Counting from the valence-band top, the study from r²SCAN's energies, in the same gap, has (+3/+2) at 0.24 eV; (+2/−1) at 1.33 eV. Not all of that study's levels are settled.", "At a charge of −1, it has 2 V at 1.79 Å, where O had 2 V at 1.81 Å. At a charge of +2, with one unpaired electron and 77% of the atoms' spin on one N and one O, it has 1 O at 1.33 Å and 2 V at 1.96 Å, where O had 2 V at 1.81 Å, and lies 0.3 Å off the site, and one O atom has moved 2.0 Å towards the defect's site.", "At a charge of +3, HSE06 leaves a force of 1.9 eV/Å, net of any in the perfect cell, on an atom of a localised state that misses being stable by 0.09 eV, so that state might gain up to some tenths of an eV by relaxing.", "The remaining notes are on the crystal's structure and ground state.", "Such an estimate is often off by about 10 meV per atom. The estimate rests on a structure that a learned potential relaxed, and DFT didn't.", "Another structure of this formula, one from the Materials Project in space group P2_1/c, lies 5 meV per atom below the crystal.", "Without spin–orbit coupling, a wide gap in r²SCAN of an oxide of Bi is typically within about 10% of the measured edge of absorption."], "on_the_method": {"known_error": "Only two deep acceptors' levels were checked, which were 0.06 and 0.13 eV deeper than measured."}}, "run_times": {"this_property": ["Our DFT code, r²SCAN single point (17 atoms, 48 k-points): 12 s on 4 vCPUs (AMD EPYC).", "Our DFT code, HSE06 single point with band energies (17 atoms, 48 k-points, bands at 2 k-points): 2.3 min on 16 vCPUs (AMD EPYC).", "Our DFT code, r²SCAN single point with band energies (17 atoms, 80 k-points, bands at 4 k-points): 10 s on 16 vCPUs (AMD EPYC).", "Our DFT code, r²SCAN DFPT Γ-point phonons, permittivity and Born charges with their ground state (17 atoms, 72 k-points, further k-points of its own for the field's response): 67 s on 16 vCPUs (AMD EPYC).", "Our DFT code, r²SCAN DFPT Γ-point phonons with their ground state (17 atoms, 280 k-points): 4.5 min on 16 vCPUs (AMD EPYC).", "pydefect, finite-size charge corrections, 29 runs: 2 to 5 s each on 4 vCPUs (AMD EPYC), summing to 73 s.", "Its runs, timed or not, include those on the perfect crystal, and the semilocal search for the defect's structures."]}}